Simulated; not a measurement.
{"formula": "CrRh3Zn2", "space_group": "Cmmm", "property": "electric field gradients and quadrupole couplings", "method": {"name": "r²SCAN", "program": "dft", "known_error": "In our tests on 74 crystals, none a known magnet or with a U, 83 quadrupole couplings lay typically 10% from the measured ones, but small ones can be far off, and in four salts with nearly degenerate d orbitals Fe's Mössbauer splittings were mostly 1.6 to 3 times too large."}, "notes": ["The gradients are for atoms at rest. Vzz is the tensor's principal value of largest size. A coupling is the size of eQVzz/h, for the isotope's tabulated quadrupole moment Q (Stone, IAEA, INDC(NDS)-0833, 2021). A site's number counts its element's sites in the structure's order.", "The gradients are those of the magnetic state, whose order, uneven filling of the orbitals or slight distortion can give a site a gradient or an asymmetry that the structure's symmetry forbids. Where it makes a site's atoms differ, the largest is given. An NQR line leaves out the hyperfine field of that order, which would split it.", "The remaining notes are on the crystal's structure and ground state.", "r²SCAN can give a metal moments that are too large, or that the real one lacks, and can choose the wrong order."], "caution": "Some of these results are doubtful; see the notes after them.", "values": {"sites": {"Cr": {"Vzz_1e21_V_per_m2": 0.49, "asymmetry": 0.03, "isotope": "53Cr", "quadrupole_coupling_size_MHz": 1.76, "highest_NQR_line_MHz": 0.881}, "Rh1": {"Vzz_1e21_V_per_m2": 3.15, "asymmetry": 0.42}, "Rh2": {"Vzz_1e21_V_per_m2": -1.69, "asymmetry": 0.64}, "Zn1": {"Vzz_1e21_V_per_m2": 0.58, "asymmetry": 0.47, "Vzz_axis": "along c", "isotope": "67Zn", "quadrupole_coupling_size_MHz": 1.71, "highest_NQR_line_MHz": 0.492}, "Zn2": {"Vzz_1e21_V_per_m2": -0.86, "asymmetry": 0.78, "Vzz_axis": "along a", "isotope": "67Zn", "quadrupole_coupling_size_MHz": 2.53, "highest_NQR_line_MHz": 0.694}, "Zn3": {"Vzz_1e21_V_per_m2": 0.57, "asymmetry": 0.12, "Vzz_axis": "along a", "isotope": "67Zn", "quadrupole_coupling_size_MHz": 1.69, "highest_NQR_line_MHz": 0.507}}}, "structure": {"cell": {"a": 4.219, "b": 12.65, "c": 5.997}, "sites": [["Cr", "4i", 0, 0.1648, 0], ["Rh", "4k", 0, 0, 0.2494], ["Rh", "8n", 0, 0.3321, 0.2475], ["Zn", "2b", 0.5, 0, 0], ["Zn", "2c", 0.5, 0, 0.5], ["Zn", "4j", 0, 0.167, 0.5]], "relaxed_in": "r²SCAN", "starting_structure": "a guess, made by putting other elements into another crystal's structure, and relaxing or resizing it with learned potentials"}, "ground_state": {"method": "r²SCAN", "program": "dft", "energy_above_hull_meV_per_atom": 0, "magnetic_order": "antiferromagnetic"}, "notes_on_the_results": {"notes": ["At Cr, Rh1 and Rh2, a coarser mesh of k-points may change the gradient by up to a quarter, or by 0.04 × 10²¹ V/m² where it is small."]}, "run_times": {"this_property": ["r²SCAN single point with electric field gradients, 2 runs (12 atoms, spin-polarised): 60 s (540 k-points) and 1.8 min (1,152 k-points) on 16 vCPUs (AMD EPYC)."]}}